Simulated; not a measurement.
{"formula": "Fe2CrSe4", "space_group": "P-1", "property": "band gap", "method": {"name": "HSE06, without phonons or spin–orbit coupling", "program": "dft", "known_error": "In our tests on 44 magnetic insulators of 3d metals, HSE06 missed the measured gap, mostly an edge of absorption, by 0.7 eV on average, and was usually too wide."}, "notes": ["Whether the gap is direct is judged in the zone of the magnetic cell, which is twice as large as the crystal's primitive cell and folds its bands.", "HSE06 can open a false gap in a magnetic chalcogenide, pnictide or intermetallic compound of V, Cr, Fe, Co or Ni that is really a metal, or make a real gap far too wide: in one of our tests three times the measured one.", "The remaining notes are on the crystal's structure and ground state.", "r²SCAN's large moments can open a gap in a chalcogenide or pnictide of Fe, Co or Ni that is really a metal, as FeSe is, though a real gap may also be over twice as wide.", "r²SCAN can choose the wrong magnetic order, or give one to a crystal that really has none."], "values": {"band_gap_eV": 0.75, "gap_type": "direct", "least_direct_gap_eV": 0.75}, "structure": {"cell": {"a": 3.724, "b": 6.323, "c": 6.627, "alpha": 65.07, "beta": 77.1, "gamma": 86.34}, "sites": [["Fe", "2i", 0.3548, 0.3287, 0.4554], ["Cr", "1a", 0, 0, 0], ["Se", "2i", 0.0893, 0.4414, 0.7766], ["Se", "2i", 0.396, 0.0356, 0.2576]], "relaxed_in": "r²SCAN", "starting_structure": "a calculated one from the Alexandria database"}, "ground_state": {"method": "r²SCAN", "program": "dft", "energy_above_hull_meV_per_atom": 90, "band_gap_eV": 0.06, "magnetic_order": "antiferromagnetic"}, "notes_on_the_results": {"notes": ["The remaining notes are on the crystal's structure and ground state.", "The crystal's relaxation began in space group C2/m with 7 atoms in the primitive cell, and didn't keep that symmetry.", "Another structure of this formula, one from the Materials Project in space group Cm, lies 19 meV per atom below the crystal."]}, "run_times": {"this_property": ["HSE06 single point with band energies, 3 runs (14 atoms, 36 k-points, bands at 7 k-points, spin-polarised): 54 to 72 s each on 16 vCPUs (AMD EPYC), summing to 3.1 min.", "PBEsol+U single point, 6 runs (14 atoms, 12 k-points, spin-polarised): 8 to 10 s each on 4 vCPUs (Intel Xeon), summing to 58 s.", "PBEsol+U search for the lowest filling of the orbitals (14 atoms, 12 k-points, spin-polarised, light settings): 61 s on 4 vCPUs (Intel Xeon).", "Together these used 58 vCPU-minutes."]}}